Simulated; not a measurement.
{"formula": "Cs3Ca2USe6", "space_group": "C2/m", "property": "magnetic ground state among collinear orders", "method": {"name": "r²SCAN+rVV10", "program": "dft", "known_error": "On compounds of Ce, Yb and the actinides in our tests, it told rightly whether a magnet has a net moment or is an antiferromagnet in 29 of 41, and gave moments to 30 of 43 that have no magnetic order. Its competing phases and elements may have used any of our builds. Put on one zero, their energies agreed within 0.13 meV per atom in nine of ten, but about one magnetic run in fifty ended in another state."}, "notes": ["The moments are spins alone, and a site's is that within a sphere whose radius is about 0.4 of its atom's shortest bond.", "A label such as Se1 counts that element's sites, in the structure's order.", "The values with spin–orbit coupling rest on a further run, with no atom moved and the spins started along c. All the others leave it out. A small change in an actinide's spin doesn't show that the coupling matters little.", "A partly filled 5f shell has several states in r²SCAN, and a calculation can end in one that is up to 0.1 eV per atom above the lowest, with another gap and another ranking of the magnetic orders.", "The moments on uranium are the spins alone, without the orbital moment, which opposes the spin and is usually as large or larger. The real moments on uranium, and their order, may be quite different, or they may vanish.", "r²SCAN puts the filled 5f levels of uranium too high and the empty ones too low, so the real gap may be much wider than r²SCAN's.", "With spin–orbit coupling a gap in r²SCAN+rVV10 is usually too narrow, so it needn't be nearer the real one than the gap without.", "The nearest spins form triangles, whose three spins can't all be opposed. So a non-collinear order, which this search leaves out, may be lower."], "caution": "Some of these results are doubtful; see the notes after them.", "values": {"magnetic_order": "antiferromagnetic", "kind_of_order_is_decided_in_this_method": true, "net_moment_μB_per_formula_unit": 0.0, "site_moments_μB": {"U": [1.35, -1.35], "Se1": [0.05, -0.05], "Se2": [0.05, -0.05]}, "with_spin_orbit": {"sizes_of_spin_moments_μB": {"U": 1.22}}, "without_it_on_the_same_k_points": {"sizes_of_spin_moments_μB": {"U": 1.35}}, "list_of_orders": [{"order": "the ground state's order (spins opposed in 2/3 of the U–U pairs at 7.39 Å and none at 8.63 Å)", "energy_meV_per_magnetic_atom": -1.3}, {"order": "spins opposed in 2/3 of the U–U pairs at 7.39 Å and all at 8.63 Å", "energy_meV_per_magnetic_atom": -1.2}, {"order": "spins opposed in none of the U–U pairs at 7.39 Å and all at 8.63 Å", "energy_meV_per_magnetic_atom": -0.5}, {"order": "parallel spins", "energy_meV_per_magnetic_atom": 0}]}, "structure": {"cell": {"a": 7.398, "b": 12.795, "c": 8.629, "beta": 106.45}, "sites": [["Cs", "2a", 0, 0, 0], ["Cs", "4g", 0, 0.325, 0], ["Ca", "4h", 0, 0.1659, 0.5], ["U", "2d", 0, 0.5, 0.5], ["Se", "4i", 0.2518, 0, 0.69], ["Se", "8j", 0.2181, 0.3438, 0.6856]], "relaxed_in": "r²SCAN+rVV10", "starting_structure": "a calculated one from the Alexandria database"}, "ground_state": {"method": "r²SCAN+rVV10", "program": "dft", "energy_above_hull_meV_per_atom": 0}, "notes_on_the_results": {"notes": ["By their coarse meshes of k-points, the list's energies can be several meV off.", "Spins are opposed in 2/3 of the U–U pairs at 7.39 Å and in none at 8.63 Å. The spins form alternating (110) layers, 6.2 Å apart. With its spins parallel, the net moment is 1.00 μB per formula unit, which counts the spin outside the spheres too. The spins lie 7.4 Å or more apart and hardly couple, so they would be paramagnetic at all but the lowest temperatures.", "This is the lowest state found from seven collinear starts. The list's distances and energies, per U, are from rougher runs with fewer k-points, on the structure relaxed from parallel spins. With the full k-points, and relaxed only where that promised a gain, this state lies 1.2 meV per U below parallel spins. Relaxing this order promised next to no gain, so its structure is the one to which the parallel start relaxed. The list leaves out the state without moments, which lies at +691.", "The ground state's band edges weren't searched for again with spin–orbit coupling, so its gap with that may be too wide."]}}